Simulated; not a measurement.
{"formula": "SrAl2SiS6", "space_group": "C2/c", "property": "electric field gradients and quadrupole couplings", "method": {"name": "r²SCAN+rVV10", "program": "dft", "known_error": "In our tests on 74 crystals, 83 quadrupole couplings of various elements lay typically 10% from the measured ones, and within 25% four times in five, though small ones can be far off."}, "notes": ["The gradients are for atoms at rest. Vzz is the tensor's principal value of largest size. A coupling is the size of eQVzz/h, for the isotope's tabulated quadrupole moment Q (Stone, IAEA, INDC(NDS)-0833, 2021). A site's number counts its element's sites in the structure's order.", "The remaining notes are on the crystal's structure and ground state.", "The gap in r²SCAN+rVV10 is typically 20 to 30% too narrow, by our tests."], "caution": "Some of these results are doubtful; see the notes after them.", "values": {"sites": {"Sr": {"Vzz_1e21_V_per_m2": -5.47, "asymmetry": 0.12, "isotope": "87Sr", "quadrupole_coupling_size_MHz": 40.3, "highest_NQR_line_MHz": 6.71}, "Al": {"Vzz_1e21_V_per_m2": -1.71, "asymmetry": 0.19, "Vzz_axis": "at 33° to its shortest bond (to S)", "isotope": "27Al", "quadrupole_coupling_size_MHz": 6.08, "highest_NQR_line_MHz": 1.81}, "Si": {"Vzz_1e21_V_per_m2": -1.91, "asymmetry": 0.77}, "S1": {"Vzz_1e21_V_per_m2": 10.4, "asymmetry": 0.82, "isotope": "33S", "quadrupole_coupling_size_MHz": 17.4, "highest_NQR_line_MHz": 9.6}, "S2": {"Vzz_1e21_V_per_m2": 11.1, "asymmetry": 0.57, "isotope": "33S", "quadrupole_coupling_size_MHz": 18.7, "highest_NQR_line_MHz": 9.82}, "S3": {"Vzz_1e21_V_per_m2": 6.33, "asymmetry": 0.81, "isotope": "33S", "quadrupole_coupling_size_MHz": 10.6, "highest_NQR_line_MHz": 5.87}}}, "structure": {"cell": {"a": 12.425, "b": 13.017, "c": 6.716, "beta": 115.27}, "sites": [["Sr", "4e", 0, 0.1463, 0.25], ["Al", "8f", 0.2349, 0.0854, 0.8668], ["Si", "4e", 0, 0.6962, 0.25], ["S", "8f", 0.0745, 0.3837, 0.0545], ["S", "8f", 0.1397, 0.2312, 0.6952], ["S", "8f", 0.1589, 0.0333, 0.0946]], "relaxed_in": "r²SCAN+rVV10", "starting_structure": "a calculated one from the Alexandria database"}, "ground_state": {"method": "r²SCAN+rVV10", "program": "dft", "energy_above_hull_meV_per_atom": 81, "magnetic_order": "none"}, "notes_on_the_results": {"notes": ["By Löwdin's projections, Al's p orbital along the axis of Vzz holds 0.56 electrons, and the two across it 0.51 each on average. These counts move charge from anions to cations, so they compare only between sites with like neighbours, and to about 0.03 electron. In our tests an imbalance of under 0.2 electron followed the gradient poorly.", "Where the asymmetry is near 1, Vzz's sign and axis say little."]}, "run_times": {"this_property": ["r²SCAN+rVV10 single point with electric field gradients (20 atoms, 90 k-points): 13 s on 16 vCPUs (AMD EPYC).", "r²SCAN+rVV10 single point (20 atoms, 90 k-points): 15 s on 16 vCPUs (AMD EPYC).", "Together these used 7.5 vCPU-minutes."]}}